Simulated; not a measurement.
{"formula": "GdScO3", "space_group": "Imma", "property": "band gap and magnetic moments under pressure", "method": {"name": "r²SCAN, from cells of slightly less and more volume with the shape and atoms relaxed, at 0 K", "program": "dft", "known_error": "In our tests of r²SCAN on nine mostly stiff crystals without moments, the gap's dE/d ln V was on average 1.0 eV from the measured one and its dE/dP 7 meV per GPa, though a soft crystal's error per GPa can be many times that, and those tests say nothing of a magnet's slopes."}, "notes": ["The remaining notes are on the crystal's structure and ground state.", "The gap in r²SCAN is typically 20 to 30% too narrow, by our tests.", "r²SCAN can choose the wrong magnetic order, or give one to a crystal that really has none."], "values": {"gap_slope_with_pressure_meV_per_GPa": 26.1, "gap_slope_with_log_volume_eV": -4.25, "least_direct_gap_slope_with_log_volume_eV": -4.25, "log_moment_slope_with_log_volume": 0.02, "hydrostatic_bulk_modulus_GPa": 163}, "structure": {"cell": {"a": 5.622, "b": 8.094, "c": 5.574}, "sites": [["Gd", "4e", 0, 0.25, 0.4702], ["Sc", "4a", 0, 0, 0], ["O", "4e", 0, 0.25, 0.8724], ["O", "8g", 0.25, 0.0737, 0.25]], "relaxed_in": "r²SCAN", "starting_structure": "a calculated one from the Open Quantum Materials Database"}, "ground_state": {"method": "r²SCAN", "program": "dft", "energy_above_hull_meV_per_atom": 54, "band_gap_eV": 4.23, "magnetic_order": "antiferromagnetic"}, "notes_on_the_results": {"notes": ["With 2% less and more volume (steps of 0.02 in ln V), and the shape and atoms relaxed, in the same magnetic order, the pressure changes by +3.40 and −3.11 GPa, which is a bulk modulus of 163 GPa. Each 1% of volume changes a by 0.38%, b by 0.47% and c by 0.16%.", "The r²SCAN gap changes by +83 meV when squeezed and by −87 meV when stretched, so dE/d ln V is −4.25 eV and dE/dP is 26.1 meV per GPa.", "The gap stays direct, so the least direct gap has nearly the same slope.", "The integral of the spin density's size, which is 1.42 μB per atom, changes by −0.03% when squeezed and by +0.03% when stretched, so d ln m/d ln V is 0.02.", "The remaining notes are on the crystal's structure and ground state.", "The crystal lies 54 meV per atom above another structure of this formula, a measured one (COD 1539552) in space group Pnma."]}, "run_times": {"this_property": ["r²SCAN relaxation in a fixed cell, 6 runs (10 atoms, 300 k-points, spin-polarised): from 16 s (2 steps) to 28 s (4 steps) on 16 vCPUs (AMD EPYC), summing to 2.2 min.", "r²SCAN single point with band energies, 3 runs (10 atoms, 300 k-points, bands at 45 k-points, spin-polarised): 12 to 14 s each on 16 vCPUs (AMD EPYC), summing to 39 s.", "Together these used 45 vCPU-minutes."]}}